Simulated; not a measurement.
{"formula": "LaNi3AuGa", "space_group": "P2/m", "property": "orbital make-up of the electronic states", "method": {"name": "r²SCAN, with Löwdin's projections of the states", "program": "our DFT code", "known_error": "In our tests on 61 crystals, our DFT code and VASP agreed within 0.05 eV on a centre and 1 point on a share nine times in ten, but another choice of orbitals often changes a share by 10 to 60% of itself, and typically moves a centre by 0.1 eV, or by 0.3 for an early metal's d and 0.7 for a metal's p."}, "notes": ["Our DFT code projects the states on free atoms' orbitals, made orthogonal by Löwdin's method, and our own script averages over energy, so counts and shares are approximate.", "A shell's centre is the mean energy of the middle 80% of its filled states, over all its element's atoms, and its marks are the means around their 10% and 90% points. Its count includes its share of the bonds, so a formally empty shell has one too.", "Energies are from the Fermi level, and states are counted down to −12 eV, or −17 for La 5d, Ga 4s and Ga 4p. A shell may have gaps between its marks, so its centre is a mean and needn't be a level. Weight in a distant band can pull a mark far out, and the centre too.", "Densities of states are of both spins, and are converged to about 5%, except beside narrow peaks and in dips. Those at the Fermi level are averaged over about 0.1 eV, so beside a steep edge they take in its tail.", "The rest of the states lies in shells that aren't named, such as most elements' outer s, or in no orbital, as between the atoms. Most metals' empty p shells aren't projected on, so their neighbours' counts and shares take in part of that weight.", "The d shell of La is wide enough to take in part of the neighbours' states, so its weight in the filled states and at the Fermi level can be too high.", "The f shell of La is empty in the free atom, so its count is mixed in from other states, and its weight in the filled states and at the Fermi level depends much on the projection.", "These states are calculated without spin–orbit coupling, which would split Au 5d."], "values": {"filled_shells": {"La 5d": {"electrons_per_atom": 2.3, "centre_eV": -3.01, "lower_mark_eV": -6.5, "upper_mark_eV": -0.6}, "La 4f": {"electrons_per_atom": 0.2, "centre_eV": -2.1, "lower_mark_eV": -5.1, "upper_mark_eV": -0.5}, "Ni 3d": {"electrons_per_atom": 8.9, "centre_eV": -1.77, "lower_mark_eV": -3.2, "upper_mark_eV": -0.7}, "Au 5d": {"electrons_per_atom": 9.5, "centre_eV": -5.41, "lower_mark_eV": -6.1, "upper_mark_eV": -3.7}, "Ga 4s": {"electrons_per_atom": 1.3, "centre_eV": -7.38, "lower_mark_eV": -9.0, "upper_mark_eV": -2.6}, "Ga 4p": {"electrons_per_atom": 2.5, "centre_eV": -3.62, "lower_mark_eV": -6.6, "upper_mark_eV": -1.0}}, "states_at_the_fermi_level_per_eV_per_atom": 0.6, "mean_states_per_eV_per_atom_in_ranges_from_the_fermi_level": {"−1.5 to 0 eV": 1.4, "−0.3 to 0 eV": 0.58, "0 to 0.3 eV": 0.57, "0 to 1.5 eV": 0.61}, "shares_at_the_fermi_level_percent": {"Ni 3d": 51, "La 5d": 17, "Ga 4p": 11, "Au 5d": 3, "Ga 4s": 2, "La 4f": 2, "the rest": 15}, "states_at_the_fermi_level_per_eV_per_atom_of_its_element": {"La 5d": 0.61, "La 4f": 0.059, "Ni 3d": 0.61, "Au 5d": 0.1, "Ga 4s": 0.063, "Ga 4p": 0.39}}, "structure": {"cell": {"a": 4.984, "b": 4.09, "c": 5.324, "beta": 117.64}, "sites": [["La", "1a", 0, 0, 0], ["Ni", "1h", 0.5, 0.5, 0.5], ["Ni", "2m", 0.3093, 0, 0.6148], ["Au", "1e", 0.5, 0.5, 0], ["Ga", "1f", 0, 0.5, 0.5]], "relaxed_in": "r²SCAN", "starting_structure": "a calculated one, made by putting other elements into a structure from the Materials Project or the Crystallography Open Database and relaxing it with the learned potential PET-OMat"}, "ground_state": {"method": "r²SCAN", "program": "our DFT code", "energy_above_hull_meV_per_atom": 34, "magnetic_order": "none"}, "notes_on_the_results": {"notes": ["Within 1.5 eV of the Fermi level the density of states, per eV and atom and averaged over about 0.1 eV, is highest (2.56) at −0.95 eV. It stays above half of that from −2.78 to −0.68 eV, which reaches beyond those 1.5 eV. Within 1.5 eV of the Fermi level it is lowest (0.41) at −0.35 eV."]}, "run_times": {"this_property": ["Our DFT code, r²SCAN single point with density of states (6 atoms, 576 k-points, 3,360-point k-mesh for the density of states): 34 s on 16 vCPUs (AMD EPYC)."]}}